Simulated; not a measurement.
{"formula": "Ba3Ca4", "space_group": "I4/mmm", "property": "a calculation that gave no result", "of": {"calculation": "relaxation and ground state"}, "method": {"name": "r²SCAN", "program": "dft"}, "structure": {"cell": {"a": 4.706, "c": 32.135}, "sites": [["Ba", "2a", 0, 0, 0], ["Ba", "4e", 0, 0, 0.1469], ["Ca", "4e", 0, 0, 0.2798], ["Ca", "4e", 0, 0, 0.4266]], "relaxed_in": null, "starting_structure": "a calculated one from the Alexandria database"}, "notes_on_the_results": {"notes": ["The electrons settled in another state when the bands were calculated."]}, "run_times": {"relaxation_and_ground_state": ["The learned potential PET-MAD, first guess at the structure, which DFT may not use (7 atoms): 13 s on 4 vCPUs (AMD EPYC).", "r²SCAN single point, 7 runs (7 atoms): from 8 s (128 k-points, light settings) to 2.4 min (128 k-points, spin-polarised, light settings) on 4 vCPUs (Intel Xeon), summing to 6.1 min.", "r²SCAN single point, 2 runs (14 atoms, 64 k-points, spin-polarised, light settings): 35 to 39 s each on 16 vCPUs (Intel Xeon).", "r²SCAN relaxation, 3 runs (7 atoms): from 24 s (256 k-points, 5 steps) to 69 s (128 k-points, spin-polarised, 6 steps) on 16 vCPUs (Intel Xeon), summing to 2.3 min.", "r²SCAN relaxation (7 atoms, 128 k-points, 6 steps): 37 s on 4 vCPUs (Intel Xeon).", "r²SCAN single point with band energies, 3 runs (7 atoms, bands at 91 k-points): from 18 s (256 k-points) to 71 s (256 k-points, spin-polarised) on 16 vCPUs, summing to 1.8 min.", "r²SCAN single point with band energies, 2 runs (7 atoms, 256 k-points, bands at 91 k-points): 13 to 33 s each on 16 vCPUs (Intel Xeon).", "Together these used 2.1 vCPU-hours."]}}